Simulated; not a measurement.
{"formula": "BiNiPtO6", "space_group": "P4_2nm", "property": "altermagnetism and spin splitting", "method": {"name": "r²SCAN+U (U = 2.4 eV on Ni)", "program": "dft", "known_error": "Its classing of a given order agreed with a second analysis for all 137 antiferromagnets in our tests, so it is as sure as the calculated order and structure."}, "notes": ["The values leave out spin–orbit coupling.", "The remaining notes are on the crystal's structure and ground state.", "In our tests on oxides of divalent Mn or Ni, the gap in r²SCAN with a U was mostly too narrow, by up to 1.8 eV.", "r²SCAN+U can choose the wrong magnetic order, or give one to a crystal that really has none."], "caution": "The crystal's structure or ground state is in some doubt; see the notes after the results.", "values": {"is_altermagnet": false, "largest_spin_moment_within_a_sphere_μB": 1.69, "best_other_order_less_best_altermagnet_meV_per_magnetic_atom": -15}, "structure": {"cell": {"a": 4.673, "c": 9.587}, "sites": [["Bi", "2a", 0, 0, 0], ["Ni", "2a", 0, 0, 0.3327], ["Pt", "2a", 0, 0, 0.6681], ["O", "4c", 0.182, 0.182, 0.5031], ["O", "4c", 0.195, 0.195, 0.8241], ["O", "4c", 0.2052, 0.2052, 0.1737]], "relaxed_in": "r²SCAN+U (U = 2.4 eV on Ni)", "starting_structure": "a calculated one from the Alexandria database"}, "ground_state": {"method": "r²SCAN+U", "program": "dft", "energy_above_hull_meV_per_atom": 62, "magnetic_order": "antiferromagnetic"}, "notes_on_the_results": {"notes": ["In the calculated order, spins are opposed in all of the Ni–Ni pairs at 4.67 Å and in half at 5.82 Å. The real crystal's pattern can be another.", "It isn't an altermagnet, since a translation takes one spin's atoms to the other's, which makes the two spins' bands the same at every k-point. Of the orders that were searched, the best altermagnet lies 15 meV per Ni higher.", "The remaining notes are on the crystal's structure and ground state.", "The ground state's band edges weren't searched for again with spin–orbit coupling, so its gap with that may be too wide."]}}